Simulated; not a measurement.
{"formula": "PtOF2", "space_group": "Pca2_1", "property": "Seebeck coefficient against doping and temperature", "of": {"carriers": "electrons"}, "method": {"name": "Boltzmann equation at a constant relaxation time, on r²SCAN's bands with spin–orbit coupling and without rVV10", "program": "The DFT code and BoltzTraP2 26.3.1", "known_error": "In our tests on 18 doped crystals with gaps under 1 eV in r²SCAN, it missed 76 measured coefficients by 24 μV/K in the median, and nine in ten by under 100."}, "notes": ["BoltzTraP2 interpolated the bands from 129 k-points that symmetry leaves distinct, and misses further points near the edges by about 1 meV.", "Each mass is that of one parabolic band with as many electrons and the same conductivity or Seebeck coefficient. Those are of the electrons alone, and count the undoped crystal's own among them.", "The values without an axis are for grains of all orientations side by side.", "While one sign of carrier conducts, the coefficient depends on how the relaxation time changes with energy, and not on its length. The second set of values has scattering in proportion to the density of states, which in doped crystals missed measurements by more, nearly always falling short, and sometimes had the wrong sign.", "Doping only moves the Fermi level in the static crystal's bands, which is crude at 10²¹ per cm³. Phonon drag and polarons are left out, and whether the crystal can be so doped or so heated isn't calculated.", "The remaining notes are on the crystal's structure and ground state.", "With spin–orbit coupling a gap in r²SCAN+rVV10 is usually too narrow, so it needn't be nearer the real one than the gap without."], "caution": "Some of these results are doubtful; see the notes after them.", "structure": {"cell": {"a": 4.895, "b": 7.478, "c": 4.938}, "sites": [["Pt", "4a", 0.007, 0.1625, 0], ["O", "4a", 0.1461, 0.0721, 0.3508], ["F", "4a", 0.1541, 0.3816, 0.1218], ["F", "4a", 0.1644, 0.7339, 0.1675]], "relaxed_in": "r²SCAN+rVV10", "starting_structure": "a calculated one from the Open Quantum Materials Database"}, "values": {"net_doping_per_cm3": [1e+18, 1e+19, 1e+20, 1e+21], "seebeck_coefficient_microvolt_per_K": {"300 K": [-591, -393, -204, -63], "600 K": [-673, -488, -293, -126], "900 K": [-401, -494, -355, -179]}, "seebeck_coefficient_with_scattering_by_density_of_states_microvolt_per_K": {"300 K": [-534, -337, -152, -42], "600 K": [-622, -428, -235, -70], "900 K": [-480, -457, -286, -107]}, "seebeck_coefficient_by_axis_microvolt_per_K": {"a": {"300 K": [-598, -401, -212, -64], "600 K": [-679, -493, -297, -124], "900 K": [-418, -498, -354, -174]}, "b": {"300 K": [-553, -355, -160, 2], "600 K": [-614, -421, -224, -61], "900 K": [-441, -443, -279, -109]}, "c": {"300 K": [-599, -402, -214, -69], "600 K": [-681, -501, -306, -135], "900 K": [-376, -499, -370, -192]}}, "conductivity_over_relaxation_time_1e18_per_ohm_m_s": {"300 K": [0.013, 0.13, 1.3, 11], "600 K": [0.012, 0.12, 1.2, 10], "900 K": [0.064, 0.13, 1.1, 9.7]}, "conductivity_over_relaxation_time_by_axis_1e18_per_ohm_m_s": {"a": {"300 K": [0.018, 0.18, 1.8, 17], "600 K": [0.017, 0.17, 1.7, 15], "900 K": [0.09, 0.18, 1.5, 14]}, "b": {"300 K": [0.0069, 0.068, 0.61, 1.8], "600 K": [0.0041, 0.04, 0.37, 1.8], "900 K": [0.014, 0.03, 0.24, 1.5]}, "c": {"300 K": [0.015, 0.15, 1.5, 15], "600 K": [0.015, 0.15, 1.5, 14], "900 K": [0.088, 0.17, 1.4, 14]}}, "undoped_seebeck_coefficient_microvolt_per_K": {"600 K": -453, "900 K": -368}, "undoped_seebeck_coefficient_with_scattering_by_density_of_states_microvolt_per_K": {"600 K": -679, "900 K": -475}, "undoped_seebeck_coefficient_by_axis_microvolt_per_K": {"a": {"600 K": -503, "900 K": -389}, "b": {"600 K": -652, "900 K": -429}, "c": {"600 K": -360, "900 K": -339}}, "undoped_conductivity_over_relaxation_time_1e18_per_ohm_m_s": {"600 K": 0.0023, "900 K": 0.06}, "undoped_conductivity_over_relaxation_time_by_axis_1e18_per_ohm_m_s": {"a": {"600 K": 0.0032, "900 K": 0.083}, "b": {"600 K": 0.00067, "900 K": 0.013}, "c": {"600 K": 0.0032, "900 K": 0.083}}, "undoped_carriers_of_each_sign_per_cm3": {"600 K": 1.5e+17, "900 K": 4.5e+18}, "fermi_level_above_the_conduction_band_bottom_eV": {"300 K": [-0.11, -0.05, 0.02, 0.15], "600 K": [-0.28, -0.17, -0.04, 0.13], "900 K": [-0.36, -0.29, -0.12, 0.1]}, "conductivity_mass_in_electron_masses": {"300 K": [2.1, 2.1, 2.2, 2.5], "600 K": [2.4, 2.4, 2.4, 2.7], "900 K": [2.6, 2.6, 2.7, 2.9]}, "seebeck_mass_in_electron_masses": {"300 K": [2.1, 2.1, 2.1, 2.1], "600 K": [2.2, 2.2, 2.2, 2.4], "900 K": [2.4, 2.4, 2.5, 2.7]}, "highest_power_factor_over_relaxation_time_1e10_W_per_m_K2_s": {"300 K": 6.2, "600 K": 16, "900 K": 31}, "doping_at_that_power_factor_per_cm3": {"300 K": 3e+20, "600 K": 1e+21, "900 K": 1e+21}, "seebeck_coefficient_at_that_power_factor_microvolt_per_K": {"300 K": -134, "600 K": -126, "900 K": -179}, "gap_of_these_bands_eV": 0.84}, "ground_state": {"method": "r²SCAN+rVV10", "program": "dft", "energy_above_hull_meV_per_atom": 40, "magnetic_order": "none"}, "notes_on_the_results": {"notes": ["The undoped crystal's own electrons and holes change the coefficient by 10 μV/K or more up to 10¹⁸ per cm³ at 600 K and up to 10¹⁹ at 900 K, and the second set's often at heavier doping and lower temperature too. Those values hang on the gap, and on giving electrons and holes the same relaxation time. r²SCAN usually makes a gap too narrow. HSE06 gives these bands a gap of 2.24 eV.", "The bands have a gap of 0.84 eV, against a gap of 1.03 eV without spin–orbit coupling.", "Within 0.3 eV of their bottom, the conduction bands have minima at Γ (one valley) and at Γ (one valley, 0.23 eV higher).", "The undoped values hang on the gap, and the coefficient above all on the assumption that electrons and holes have the same relaxation time. At 300 K the gap is too wide for the sums to give them.", "The highest power factor is sought among the dopings of 10¹⁷ to 10²¹ per cm³ that give the coefficient the carriers' own sign, and leave the Fermi level within 0.5 eV of the gap. At 600 and 900 K it is still rising at one of those limits.", "The remaining notes are on the crystal's structure and ground state.", "In our tests on compounds of Rh, Ir, Pd, Pt or Au with oxygen or a halogen, so narrow a gap in r²SCAN+rVV10 was typically 45 to 65% narrower than HSE06's, which may itself be too wide."]}, "run_times": {"this_property": ["r²SCAN single point, 2 runs (16 atoms): 10 s (75 k-points) and 19 s (216 k-points) on 4 vCPUs (AMD EPYC).", "r²SCAN single point with band energies (16 atoms, 75 k-points, bands at 95 k-points): 14 s on 16 vCPUs (AMD EPYC).", "r²SCAN single point with band energies (16 atoms, 75 k-points, bands at 28 k-points): 15 s on 4 vCPUs (AMD EPYC).", "r²SCAN+SOC single point with band energies, 2 runs (16 atoms, 75 k-points): 35 s (bands at 50 k-points) and 92 s (bands at 119 k-points) on 16 vCPUs (Intel Xeon).", "BoltzTraP2, band interpolation and Boltzmann transport (16 atoms, 20 bands, 129 irreducible k-points): 5 s on 4 vCPUs (AMD EPYC).", "BoltzTraP2, band interpolation and search for valleys (16 atoms, 20 bands, 129 irreducible k-points): 2 s on 4 vCPUs (AMD EPYC).", "Together these used 41 vCPU-minutes."]}}